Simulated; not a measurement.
{"formula": "Ba6SbB3S12", "space_group": "P2_1/c", "property": "relaxed structure and ground state", "method": {"name": "r²SCAN+D4", "program": "dft", "in_general": "The crystal is relaxed with density functional theory in a plane-wave PAW code, using r²SCAN+D4, with spin. That is r²SCAN, a meta-GGA functional, with the D4 correction for dispersion forces. DFT starts from a learned potential's guess (PET-MAD or PET-OMat) where that lies near the starting structure, and from the starting structure too where the guess goes far. A few collinear magnetic orders are tried wherever a moment survives, and the relaxation keeps the starting symmetry unless such an order lowers it. All this is at 0 K, for perfectly ordered crystals, without zero-point energy, spin–orbit coupling or a Hubbard U. D4 adds an attraction between pairs of atoms, whose strength goes by their elements, their numbers of neighbours and their estimated charges, and a term for triples. For many elements the pairs' strength can change abruptly with the number of neighbours, which put steps of up to 40 meV per atom in the energies of their measured crystals as we scaled the cells. Such steps turned up with Be, Na, Mg, K, Ca, Cr, Mn, Fe, Co, Ni, Rb, Sr, Tc, Ru, Pd, In, Sn, Cs, Ba, Eu, Re, Os, Tl and Pb, though seldom with some of them. Smaller ones, of up to about 7 meV per atom, also turned up with some of the other elements, most often Mo and W."}, "notes": ["The dispersion term of r²SCAN+D4 can change abruptly with an atom's number of neighbours. As we scaled measured crystals' cells, this put steps of up to 10 meV per atom in the energies of some with Ba. We didn't check this crystal or its elements' references for such a step. One could make its cell and energy wrong."], "values": {"volume_Å3_per_atom": 25.66, "density_g_per_cm3": 4.01, "formation_energy_eV_per_atom": -1.653, "band_gap_eV": 2.85, "least_direct_gap_eV": 2.85, "magnetic_order": "none"}, "structure": {"cell": {"a": 12.926, "b": 21.152, "c": 8.434, "beta": 101.72}, "sites": [["Ba", "4e", 0.0122, 0.1586, 0.3715], ["Ba", "4e", 0.1094, 0.6315, 0.6591], ["Ba", "4e", 0.2638, 0.0824, 0.0573], ["Ba", "4e", 0.2686, 0.0125, 0.5497], ["Ba", "4e", 0.3676, 0.6377, 0.4047], ["Ba", "4e", 0.4861, 0.6668, 0.9704], ["Sb", "4e", 0.26, 0.247, 0.2357], ["B", "4e", 0.0565, 0.0056, 0.7683], ["B", "4e", 0.2367, 0.7204, 0.0274], ["B", "4e", 0.4713, 0.5311, 0.7336], ["S", "4e", 0.0785, 0.0191, 0.239], ["S", "4e", 0.0918, 0.0847, 0.7094], ["S", "4e", 0.1108, 0.2044, 0.0368], ["S", "4e", 0.134, 0.7375, 0.3931], ["S", "4e", 0.1647, 0.5482, 0.3457], ["S", "4e", 0.2295, 0.6349, 0.0316], ["S", "4e", 0.2632, 0.153, 0.4151], ["S", "4e", 0.3365, 0.5561, 0.7297], ["S", "4e", 0.3466, 0.7403, 0.6589], ["S", "4e", 0.4084, 0.2062, 0.126], ["S", "4e", 0.4344, 0.4117, 0.3141], ["S", "4e", 0.493, 0.5494, 0.2051]], "relaxed_in": "r²SCAN+D4", "starting_structure": "a measured one from the Crystallography Open Database", "before_relaxation": {"space_group": "P2_1/c", "cell": {"a": 12.925, "b": 21.139, "c": 8.419, "beta": 101.74}, "sites": [["Ba", "4e", 0.0126, 0.159, 0.3737], ["Ba", "4e", 0.1091, 0.6313, 0.6559], ["Ba", "4e", 0.2638, 0.0829, 0.0563], ["Ba", "4e", 0.2687, 0.0124, 0.5466], ["Ba", "4e", 0.3694, 0.6373, 0.403], ["Ba", "4e", 0.4865, 0.667, 0.9672], ["Sb", "4e", 0.2602, 0.2471, 0.2368], ["B", "4e", 0.0562, 0.0051, 0.7679], ["B", "4e", 0.2359, 0.7206, 0.0245], ["B", "4e", 0.4715, 0.5309, 0.734], ["S", "4e", 0.0785, 0.0196, 0.2357], ["S", "4e", 0.0914, 0.0843, 0.7092], ["S", "4e", 0.1116, 0.2049, 0.0375], ["S", "4e", 0.1332, 0.7378, 0.3924], ["S", "4e", 0.1647, 0.5492, 0.3426], ["S", "4e", 0.2311, 0.6351, 0.0287], ["S", "4e", 0.2633, 0.1532, 0.4149], ["S", "4e", 0.3364, 0.5559, 0.7263], ["S", "4e", 0.3461, 0.7396, 0.6566], ["S", "4e", 0.4083, 0.2063, 0.1268], ["S", "4e", 0.4335, 0.4127, 0.3144], ["S", "4e", 0.4939, 0.5497, 0.2012]]}}, "measured": ["The calculation began from the structure of COD 4342932 (Li et al., Inorganic Chemistry, 2015, doi:10.1021/acs.inorgchem.5b00189)."], "notes_on_the_results": {"notes": ["Relaxed Ba₆SbB₃S₁₂: space group P2_1/c, 88 atoms in the primitive cell, 25.66 Å³ per atom, 4.01 g/cm³", "Neighbours: Ba1 has 9 S at 3.10 to 3.72 Å. Ba2 has 9 S (8 at 3.18 to 3.38 and 1 at 3.83 Å) [1 more S at 4.42 Å]. Ba3 and Ba6 have 9 S at 3.17 to 3.52 Å. Ba4 has 8 S at 3.16 to 3.34 Å. Ba5 has 9 S at 3.10 to 3.67 Å. Sb has 3 S (1 at 2.45, 1 at 2.46 and 1 at 2.49 Å) [SbS₃ trigonal pyramid]. B1, B2 and B3 have 3 S at 1.80 to 1.83 Å. S1, S2, S11 and S12 have 1 B at 1.81 to 1.83 Å and 4 Ba at 3.17 to 3.44 Å. S3, S7 and S10 have 1 Sb at 2.45 to 2.49 Å and 4 Ba at 3.18 to 3.50 Å. S4, S5, S6 and S8 have 1 B at 1.80 to 1.82 Å and 5 Ba at 3.10 to 3.72 Å. S9 has 1 B at 1.82 Å and 5 Ba (4 at 3.10 to 3.29 and 1 at 3.83 Å). The shortest Ba–B distance is 3.48 Å and Ba–Sb 3.80 Å.", "Formation energy: −1.653 eV per atom, from bcc Ba (space group Im-3m), rhombohedral Sb (space group R-3m), α-rhombohedral B (space group R-3m) and orthorhombic S₈ (space group Fddd).", "Magnetism: no moments survive from a start with parallel spins.", "Band gap (r²SCAN+D4): 2.85 eV, direct, at a point near k = (0.16, 0, −0.15). The valence bands are as high at a point near k = (0.22, 0, −0.33), to within 0.01 eV. Here k is in the reciprocal axes of the conventional cell."]}, "run_times": {"this_calculation": ["The learned potential PET-MAD, first guess at the structure, which DFT may not use (88 atoms): 20 s on 4 vCPUs (AMD EPYC).", "r²SCAN+D4 single point, 2 runs (88 atoms): 39 s (24 k-points) and 53 s (6 k-points, spin-polarised) on 16 vCPUs (AMD EPYC).", "r²SCAN+D4 relaxation (88 atoms, 6 k-points, 6 steps): 52 s on 16 vCPUs (Intel Xeon).", "r²SCAN+D4 single point with band energies, 3 runs (88 atoms, 6 k-points): from 84 s (bands at 27 k-points) to 2.3 min (bands at 42 k-points) on 16 vCPUs (AMD EPYC), summing to 5.3 min.", "Together these used 2.1 vCPU-hours."]}}